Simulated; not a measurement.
{"formula": "Mn4Pd7Pt", "space_group": "P-1", "property": "orbital make-up of the electronic states", "method": {"name": "r²SCAN, with Löwdin's projections of the states", "program": "our DFT code", "known_error": "In our tests on 61 crystals, our DFT code and VASP agreed within 0.05 eV on a centre and 1 point on a share nine times in ten, but another choice of orbitals often changes a share by 10 to 60% of itself, and typically moves a centre by 0.1 eV, or by 0.3 for an early metal's d and 0.7 for a metal's p."}, "notes": ["Our DFT code projects the states on free atoms' orbitals, made orthogonal by Löwdin's method, and our own script averages over energy, so counts and shares are approximate.", "A shell's centre is the mean energy of the middle 80% of its filled states, over all its element's atoms, and its marks are the means around their 10% and 90% points. Its count includes its share of the bonds, so a formally empty shell has one too.", "Energies are from the Fermi level, and states are counted down to −12 eV. A shell may have gaps between its marks, so its centre is a mean and needn't be a level. Weight in a distant band can pull a mark far out, and the centre too.", "Densities of states are of both spins, and are converged to about 5%, except beside narrow peaks and in dips. Those at the Fermi level are averaged over about 0.1 eV, so beside a steep edge they take in its tail.", "The rest of the states lies in shells that aren't named, such as most elements' outer s, or in no orbital, as between the atoms. Most metals' empty p shells aren't projected on, so their neighbours' counts and shares take in part of that weight.", "These states are calculated without spin–orbit coupling, which would split Pt 5d.", "The remaining notes are on the crystal's structure and ground state.", "r²SCAN can give a metal moments that are too large, or that the real one lacks, and can choose the wrong order.", "r²SCAN's large moments on Mn made several metals' volumes over 5% too large in our tests."], "structure": {"cell": {"a": 5.5, "b": 6.123, "c": 6.194, "alpha": 72.74, "beta": 64.37, "gamma": 77.85}, "sites": [["Mn", "2i", 0.0901, 0.3231, 0.183], ["Mn", "2i", 0.3395, 0.3208, 0.657], ["Pd", "1a", 0, 0, 0], ["Pd", "2i", 0.1715, 0.6615, 0.3349], ["Pd", "2i", 0.2506, 0.0019, 0.4994], ["Pd", "2i", 0.3956, 0.6539, 0.8369], ["Pt", "1d", 0.5, 0, 0]], "relaxed_in": "r²SCAN", "starting_structure": "a calculated one from the Alexandria database"}, "values": {"filled_shells": {"Mn 3d": {"electrons_per_atom": 5.4, "centre_eV": -3.24, "lower_mark_eV": -4.9, "upper_mark_eV": -1.4}, "Pd 4d": {"electrons_per_atom": 9.4, "centre_eV": -2.91, "lower_mark_eV": -4.9, "upper_mark_eV": -1.0}, "Pt 5d": {"electrons_per_atom": 9.1, "centre_eV": -3.08, "lower_mark_eV": -5.1, "upper_mark_eV": -0.9}}, "states_at_the_fermi_level_per_eV_per_atom": 0.41, "mean_states_per_eV_per_atom_in_ranges_from_the_fermi_level": {"−1.5 to 0 eV": 1.06, "−0.3 to 0 eV": 0.45, "0 to 0.3 eV": 0.4, "0 to 1.5 eV": 0.42}, "shares_at_the_fermi_level_percent": {"Pd 4d": 44, "Mn 3d": 14, "Pt 5d": 9, "the rest": 33}, "states_at_the_fermi_level_per_eV_per_atom_of_its_element": {"Mn 3d": 0.17, "Pd 4d": 0.31, "Pt 5d": 0.45}}, "ground_state": {"method": "r²SCAN", "program": "our DFT code", "energy_above_hull_meV_per_atom": 53, "magnetic_order": "antiferromagnetic"}, "notes_on_the_results": {"notes": ["Within 1.5 eV of the Fermi level the density of states, per eV and atom and averaged over about 0.1 eV, is highest (1.73) at the lower end of that range. Within 1.5 eV of the Fermi level it is lowest (0.34) at +0.80 eV."]}, "run_times": {"this_property": ["Our DFT code, r²SCAN single point with density of states (12 atoms, 294 k-points, 1,716-point k-mesh for the density of states, spin-polarised): 17 min on 16 vCPUs (Intel Xeon)."]}}